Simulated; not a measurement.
{"formula": "VGa12Al6", "space_group": "R-3", "property": "optical response and colour of a metal", "method": {"name": "r²SCAN", "program": "dft", "known_error": "In our tests on 21 metals, its reflectance near 633 nm missed the measured one by 4 percentage points in the median, but by 19 to 28 in copper, TiN and AuAl₂, and in an earlier test by 38 in VN."}, "notes": ["The spectrum is that of independent particles, without local fields or spin–orbit coupling. The free electrons' damping isn't calculated, but taken as 0.1 eV. The transitions between bands are smeared by 0.1 eV, and their lifetimes, which would smooth peaks and dips, are left out.", "A reflectance is a flat surface's at normal incidence, and the colour is that of its mirror reflection in daylight. They and ε are means over polarisations. The film is free-standing and has that mean ε, and the sunlight is AM1.5G. The sphere is far smaller than the wavelength, and a value for a range is a mean over photon energy.", "The lowest plasmon is taken as the first energy at which ε₁ rises through zero with an ε₂ under 2, or under 5 if that zero is sharp. The strongest peak of energy loss can lie far higher. Over 8 eV ε₁ often grazes zero, so the plasmon can be many eV wide, and another zero could have counted. Its energy hasn't been tested against measurement."], "caution": "The crystal's structure or ground state is in some doubt; see the notes after the results.", "structure": {"cell": {"a": 10.611, "c": 10.236}, "sites": [["V", "3a", 0, 0, 0], ["Ga", "18f", -0.0455, 0.1273, 0.7909], ["Ga", "18f", 0.0087, 0.2012, 0.4193], ["Al", "18f", 0.056, 0.5727, 0.6203]], "relaxed_in": "r²SCAN", "starting_structure": "a calculated one from the Alexandria database"}, "values": {"unscreened_plasma_energy_of_free_electrons_eV": 4.33, "polarisation_of_plasmon_and_onset": "none, as they are those of the mean ε", "lowest_plasmon_eV": 14.59, "interband_onset_eV": null, "reflectance_percent": {"450 nm": 74, "550 nm": 73, "633 nm": 72, "650 nm": 73}, "permittivity_at_633_nm": {"ε1": -17, "ε2": 45}, "interband_ε2": {"0.5 eV": 111, "0.75 eV": 85, "1 eV": 83, "1.25 eV": 78, "1.5 eV": 64, "2 eV": 44, "3 eV": 22, "5 eV": 4.4}, "plasmonic_quality_−ε1/ε2_at_633_nm": 0.39, "colour_CIELAB": {"L*": 88, "a*": 0, "b*": 0, "C*": 1}, "sunlight_absorbed_by_an_opaque_piece_percent": 27, "daylight_through_a_10_nm_film_percent": 8, "width_of_hyperbolic_range_eV": 0.0, "absorption_of_a_small_sphere_in_water_um2_per_um3": {"400 to 700 nm": 6.6, "700 to 1350 nm": 2.1}, "mean_interband_ε2_from_800_to_2500_nm": 81}, "ground_state": {"method": "r²SCAN", "program": "dft", "energy_above_hull_meV_per_atom": 75, "magnetic_order": "none"}, "notes_on_the_results": {"notes": ["The free electrons' plasma energy is 4.33 eV (4.3 across c and 4.4 along c). The mean ε₁ first rises through zero at 0.67 eV, but with an ε₂ of 96 that is too damped to count as a plasmon. The lowest zero that is sharp, or has little loss, is the plasmon at 14.59 eV.", "The mean ε₂ of the transitions between bands is already over 1 at 0.3 eV, the lowest energy that is looked at, so no onset is given. A clear window, in which it stays under 1 just above the plasmon, is looked for only where the plasmon lies under 5 eV.", "The absorption of a small sphere of it in water has no strong, clear peak between 0.5 and 5 eV, but rises to 40 μm² per μm³ by 5 eV. The sphere's plasmon needs ε₁ near −3.5 and a small ε₂.", "From 0.66 eV to 1.17 eV, ε₁ is negative for one polarisation and positive for another. But to count as hyperbolic it has to be larger in size than ε₂ in both, and no such range is 0.05 eV wide. Within that stretch it comes nearest at 0.84 eV, where ε is 14 + 84i across c and −3.0 + 83i along c.", "The remaining notes are on the crystal's structure and ground state.", "The crystal's relaxation moved far from the starting structure."]}, "run_times": {"this_property": ["r²SCAN single point with independent-particle optics (19 atoms, 160 k-points, 200 bands, k·p interpolation between the k-points): 77 s on 16 vCPUs (Intel Xeon)."]}}